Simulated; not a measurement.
{"formula": "Mn3O4F2", "space_group": "C2/m", "property": "magnetic ground state among collinear orders", "method": {"name": "r²SCAN+U (U = 1.7 eV on Mn)", "program": "dft", "known_error": "On oxides and halides with a U in our tests, it told rightly whether a magnet has a net moment or is an antiferromagnet in 158 of 184, missed measured ordered moments by 0.3 μB on average, and gave an order to 10 of 11 that really have none. Its competing phases and elements may have used any of our builds. Put on one zero, their energies agreed within 0.13 meV per atom in nine of ten, but about one magnetic run in fifty ended in another state."}, "notes": ["The moments are spins alone, and a site's is that within a sphere whose radius is about 0.4 of its atom's shortest bond.", "A label such as Mn1 counts that element's sites, in the structure's order.", "In our tests on oxides, the gap in r²SCAN with a U missed measured ones by 0.5 eV on average, and was about as often too wide as too narrow."], "caution": "Some of these results are doubtful; see the notes after them.", "structure": {"cell": {"a": 6.67, "b": 6.202, "c": 8.919, "beta": 90.74}, "sites": [["Mn", "2a", 0, 0, 0], ["Mn", "2d", 0, 0.5, 0.5], ["Mn", "4i", 0.0091, 0, 0.6762], ["Mn", "4i", 0.4765, 0, 0.8341], ["O", "4g", 0, 0.3073, 0], ["O", "4i", 0.1905, 0, 0.8386], ["O", "8j", 0.0134, 0.3054, 0.3296], ["F", "4i", 0.1862, 0, 0.4866], ["F", "4i", 0.2314, 0, 0.1672]], "relaxed_in": "r²SCAN+U (U = 1.7 eV on Mn)", "starting_structure": "a calculated one from the Materials Project"}, "values": {"magnetic_order": "ferrimagnetic", "kind_of_order_is_decided_in_this_method": true, "net_moment_μB_per_formula_unit": 7.0, "magnetisation_T": 0.88, "site_moments_μB": {"Mn1": 3.35, "Mn2": -3.36, "Mn3": 3.29, "Mn4": 2.73, "O2": -0.05, "F2": 0.05}, "list_of_orders": [{"order": "the ground state's order (spins opposed in none of the Mn1–Mn3 pairs at 2.90 Å, all of the Mn2–Mn4 pairs at 3.00 Å, none of the Mn3–Mn4 pairs at 3.42 Å, none of the Mn1–Mn4 pairs at 3.52 Å, all of the Mn2–Mn3 pairs at 3.74 Å and none of the Mn1–Mn4 pairs at 3.77 Å)", "energy_meV_per_magnetic_atom": -6.3}, {"order": "parallel spins", "energy_meV_per_magnetic_atom": 0}, {"order": "spins opposed in none of the Mn1–Mn3 pairs at 2.90 Å, all of the Mn2–Mn4 pairs at 3.00 Å, all of the Mn3–Mn4 pairs at 3.42 Å, none of the Mn1–Mn4 pairs at 3.52 Å, all of the Mn2–Mn3 pairs at 3.74 Å and none of the Mn1–Mn4 pairs at 3.77 Å", "energy_meV_per_magnetic_atom": 1.1}, {"order": "spins opposed in all of the Mn1–Mn3 pairs at 2.90 Å, all of the Mn2–Mn4 pairs at 3.00 Å, none of the Mn3–Mn4 pairs at 3.42 Å, all of the Mn1–Mn4 pairs at 3.52 Å, all of the Mn2–Mn3 pairs at 3.74 Å and all of the Mn1–Mn4 pairs at 3.77 Å", "energy_meV_per_magnetic_atom": 1.4}]}, "ground_state": {"method": "r²SCAN+U", "program": "dft", "energy_above_hull_meV_per_atom": 40}, "notes_on_the_results": {"notes": ["By their coarse meshes of k-points, the list's energies can be several meV off.", "Spins are parallel out to 2.89 Å, and opposed in all of the Mn2–Mn4 pairs at 2.99 Å and in none of the Mn3–Mn3 pairs at 3.14 Å.", "This is the lowest state found from 36 collinear starts. The list's distances and energies, per Mn, are from rougher runs with fewer k-points, on the structure relaxed from parallel spins. With the two compared states relaxed and with the full k-points, this state lies 7.7 meV per Mn below parallel spins. The list leaves out further states, from +1.5 up.", "The electrons with a U may settle in several states, and this is the lowest that a search found in this cell."]}}